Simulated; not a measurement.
{"formula": "V4C3", "space_group": "R-3m", "property": "relaxed structure and formation energy", "method": {"name": "r²SCAN", "program": "dft", "known_error": "On alloys and other crystals with few anions or none in our tests, it missed measured formation enthalpies by 0.05 eV per atom and volumes by 1.5% on average. Its competing phases and elements may have used any of our builds. Put on one zero, their energies agreed within 0.13 meV per atom in nine of ten, but about one magnetic run in fifty ended in another state."}, "notes": ["A learned potential took the relaxation's first steps, and DFT finished it. No distortion of lower symmetry was looked for, except any that an order of spins or orbitals brings, so the crystal may be unstable against one.", "The hull is built from a list of measured and predicted phases of these elements, in the same method. Most of those were relaxed by a learned potential and then loosely by DFT, which in a few left the potential's cell as it was.", "In our tests the cohesive energies of 22 transition metals missed by 0.4 eV per atom on average, and a compound carries its elements' errors in proportion.", "The states at the Fermi level are averaged over about 0.1 eV.", "A label such as V1 counts that element's sites, in the structure's order.", "The formation energy is relative to bcc V and graphite."], "structure": {"cell": {"a": 2.908, "c": 27.858}, "sites": [["V", "6c", 0, 0, 0.1264], ["V", "6c", 0, 0, 0.2892], ["C", "3a", 0, 0, 0], ["C", "6c", 0, 0, 0.4214]], "relaxed_in": "r²SCAN", "before_relaxation": {"source": "a calculated one from the Open Quantum Materials Database", "space_group": "R-3m", "cell": {"a": 2.911, "c": 27.902}, "sites": [["V", "6c", 0, 0, 0.1267], ["V", "6c", 0, 0, 0.2889], ["C", "3a", 0, 0, 0], ["C", "6c", 0, 0, 0.4215]]}}, "values": {"formation_energy_eV_per_atom": -0.582, "energy_above_hull_meV_per_atom": 60, "cohesive_energy_eV_per_atom": 6.51, "band_gap_eV": 0.0, "states_at_fermi_level_per_eV_per_atom": 0.42, "unenhanced_sommerfeld_coefficient_mJ_per_K2_per_mol_of_atoms": 1.0, "density_g_per_cm3": 5.86, "volume_Å3_per_atom": 9.72, "magnetic_order": "none", "dimensions_of_bonding": 3, "is_polar": false, "nearest_neighbours_Å": {"V–C": 1.99}, "neighbours": {"V1": "3 C at 1.99 Å and 12 V (3 at 2.80, 3 at 2.84 and 6 at 2.91 Å)", "V2": "6 C at 2.08 Å and 12 V (3 at 2.84, 6 at 2.91 and 3 at 2.98 Å) [VC₆ octahedron]", "C1": "6 V at 2.08 Å", "C2": "6 V (3 at 1.99 and 3 at 2.08 Å)"}, "lowest_mixture_of_other_formulas": [{"formula": "V6C5", "space_group": "P3_112", "share_of_atoms": 0.786, "formation_energy_eV_per_atom": -0.662, "structure_is_from": "the Materials Project"}, {"formula": "V2C", "space_group": "Pnma", "share_of_atoms": 0.214, "formation_energy_eV_per_atom": -0.572, "structure_is_by_analogy": true}], "energy_above_that_mixture_meV_per_atom": 60}, "notes_on_the_results": {"notes": ["Through its 3 C, V1 shares edges with 3 V, and corners with 9 V (V–C–V 94 to 176°). Through its 6 C, V2 shares edges with 12 V, and corners with 6 V (V–C–V 176 to 180°).", "The V₂C in the mixture lies 9 meV per atom below a measured form, which is in space group Pbcn (COD 1533881).", "Another structure of this formula, one from Alexandria in space group Cmmm, lies 3 meV per atom above the crystal, which counts as a tie, and its volume is about 2% larger.", "No lower state came from starting with parallel or opposed spins."]}, "run_times": {"relaxation_and_ground_state": ["The learned potential PET-OMat, first guess at the structure, which DFT may not use (7 atoms): 10 s on 4 vCPUs (Intel Xeon).", "r²SCAN single point, 12 runs: from 7 s (7 atoms, 432 k-points, spin-polarised, light settings) to 14 s (7 atoms, 1,568 k-points) on 4 vCPUs (AMD EPYC), summing to 1.9 min.", "r²SCAN single point (14 atoms, 392 k-points, spin-polarised, light settings): 10 s on 16 vCPUs (AMD EPYC).", "r²SCAN relaxation (7 atoms, 675 k-points, 6 steps): 13 s on 4 vCPUs (AMD EPYC).", "r²SCAN single point with band energies (7 atoms, 784 k-points, bands at 338 k-points): 13 s on 4 vCPUs (AMD EPYC).", "Together these used 13 vCPU-minutes."]}}